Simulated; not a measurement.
{"formula": "AgBi2SbS6", "space_group": "R3", "property": "electric field gradients and quadrupole couplings", "method": {"name": "r²SCAN+rVV10", "program": "dft", "known_error": "In our tests on 74 crystals, 83 quadrupole couplings of various elements lay typically 10% from the measured ones, and within 25% four times in five, though small ones can be far off."}, "notes": ["The gradients are for atoms at rest. Vzz is the tensor's principal value of largest size. A coupling is the size of eQVzz/h, for the isotope's tabulated quadrupole moment Q (Stone, IAEA, INDC(NDS)-0833, 2021, and for Bi arXiv:2503.19488). A site's number counts its element's sites in the structure's order. The gradients are calculated with harder PAW data than usual, which can change the gradients at elements other than Bi by about a tenth.", "Spin–orbit coupling is left out, which can move the gradients at and beside Bi and Sb. In our tests it moved some heavy elements' by next to nothing, and Bi's in Bi₂Se₃ by over half.", "The remaining notes are on the crystal's structure and ground state.", "r²SCAN+rVV10 puts Cu's and Ag's filled d levels too high, so such a compound's gap is typically 0.6 to 1.1 eV too narrow, and can close."], "caution": "Some of these results are doubtful; see the notes after them.", "structure": {"cell": {"a": 6.931, "c": 17.429}, "sites": [["Ag", "3a", 0, 0, 0], ["Bi", "3a", 0, 0, 0.2288], ["Bi", "3a", 0, 0, 0.7499], ["Sb", "3a", 0, 0, 0.4355], ["S", "9b", 0.0057, 0.4038, 0.1815], ["S", "9b", 0.0588, 0.6799, 0.0072]], "relaxed_in": "r²SCAN+rVV10", "starting_structure": "a calculated one from the Alexandria database"}, "values": {"sites": {"Ag": {"Vzz_1e21_V_per_m2": 19.8, "asymmetry": 0.0}, "Bi1": {"Vzz_1e21_V_per_m2": -10.2, "asymmetry": 0.0, "Vzz_axis": "along c", "isotope": "209Bi", "quadrupole_coupling_size_MHz": 104, "highest_NQR_line_MHz": 17.4}, "Bi2": {"Vzz_1e21_V_per_m2": -5.49, "asymmetry": 0.0, "Vzz_axis": "along c", "isotope": "209Bi", "quadrupole_coupling_size_MHz": 56.0, "highest_NQR_line_MHz": 9.34}, "Sb": {"Vzz_1e21_V_per_m2": -0.2, "asymmetry": 0.0, "isotope": "121Sb", "quadrupole_coupling_size_MHz": 2.64, "highest_NQR_line_MHz": 0.791}, "S1": {"Vzz_1e21_V_per_m2": 10.5, "asymmetry": 0.84, "isotope": "33S", "quadrupole_coupling_size_MHz": 17.6, "highest_NQR_line_MHz": 9.77}, "S2": {"Vzz_1e21_V_per_m2": -7.84, "asymmetry": 0.68, "isotope": "33S", "quadrupole_coupling_size_MHz": 13.2, "highest_NQR_line_MHz": 7.07}}}, "ground_state": {"method": "r²SCAN+rVV10", "program": "dft", "energy_above_hull_meV_per_atom": 69, "magnetic_order": "none"}, "notes_on_the_results": {"notes": ["By Löwdin's projections, Bi1's p orbital along the axis of Vzz holds 0.74 electrons, and the two across it 0.70 each on average; Bi2's p orbital along the axis of Vzz holds 0.72 electrons, and the two across it 0.71 each on average. These counts move charge from anions to cations, so they compare only between sites with like neighbours, and to about 0.03 electron. In our tests an imbalance of under 0.2 electron followed the gradient poorly.", "Where the asymmetry is near 1, Vzz's sign and axis say little."]}, "run_times": {"this_property": ["r²SCAN+rVV10 single point with electric field gradients (10 atoms, 162 k-points, 800 eV cutoff): 84 s on 4 vCPUs (AMD EPYC).", "r²SCAN+rVV10 single point (10 atoms, 162 k-points): 32 s on 4 vCPUs (AMD EPYC).", "Together these used 7.7 vCPU-minutes."]}}